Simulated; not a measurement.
{"series": "ZrO2 with 4 Gd on cation sites and 2 anion vacancies, in a cell of 32 formula units, as a (111) film", "what_changes": "the strain", "about": "These values are gathered from the members' own records, and the series may have further members that aren't given here. A pair of members is compared in the methods that have both. The methods disagree on it if two put it in opposite orders, each by more than any stated margin, and it's otherwise too close to tell if one is within that margin. Signs are counted likewise. A percentage is null where the mean size is within the margin. Agreement between methods doesn't show that they're right.", "quantities": [{"quantity": "the monoclinic (P2₁/c) phase's energy over that of the polar phase in the film's named orientation, in meV per formula unit"}, {"quantity": "the tetragonal (P4₂/nmc) phase's energy over that of the polar phase in the film's named orientation, in meV per formula unit"}, {"quantity": "the best-oriented polar phase's energy over that of the polar phase in the film's named orientation, in meV per formula unit"}, {"quantity": "the polar phase's gap, in eV", "methods_and_checks": ["DFT, from structures that the learned potential PET-MAD proposed. Each semilocal functional has its own relaxations, and any other method is a single point on those of r²SCAN+rVV10. A film is a bulk cell, strained from its own composition's stress-free polar phase. The gap counts a defect's level. The nearest checks against measurements follow. The HSE06 gap, against a film of Hf0.5Zr0.5O2: 6% too high on 1 value (mark 10%). This met our marks."], "agreement": {"margin": 0.03, "all methods": {"on_each_pair's_order": {"agree": 1, "disagree": 0}}, "r²SCAN against r²SCAN+rVV10": {"on_each_pair's_order": {"agree": 1, "disagree": 0}, "mean_difference": 0.055, "mean_absolute_difference_as_percent_of_the_mean_size": 1.4}, "PBEsol against r²SCAN+rVV10": {"on_each_pair's_order": {"agree": 1, "disagree": 0}, "mean_difference": -0.425, "mean_absolute_difference_as_percent_of_the_mean_size": 10.8}, "HSE06 against r²SCAN+rVV10": {"on_each_pair's_order": {"agree": 1, "disagree": 0}, "mean_difference": 1.09, "mean_absolute_difference_as_percent_of_the_mean_size": 27.8}}}]}